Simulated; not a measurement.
{"material": "amorphous In₀.₆Si₀.₄O₁.₇ on GaN", "family": "amorphous insulators on GaN and silicon carbide", "design": {"channel": "GaN", "host": "In", "guest": "Si", "share": 0.4, "nitrogen": 0}, "what": "one periodic stack of amorphous In₀.₆Si₀.₄O₁.₇ and GaN(0001), with two interfaces", "formula": "Ga120In28H18N120O89Si19", "method": "Quenched from the melt with the learned potential PET-MAD, and partly relaxed in r²SCAN with the channel's inner planes held. The barriers use this stack's line-up, HSE06 edges for the channel, and dielectric-dependent PBE0 edges for the vibrating glass. The channel is two mirrored halves, whose backs are capped with hydrogen and face each other across a gap.", "check_against_measurements": {"summary": "Barriers for holes were compared with 18 photoemission values from three groups, mostly of simple oxides on GaN. A change of insulator within one group's values was 0.63 eV off, against 1.03 eV for predicting no change, but among the metal oxides alone it was hardly better than predicting no change. Barriers for electrons failed the same check (1.6 eV off, no better than no change), and oxynitrides, the interface's own dipole and the other properties are unchecked.", "properties": {"barrier for holes": {"bar": "missed, with an error in a change of 0.63 eV, where 0.5 was allowed and predicting no change gives 1.03", "least_change_taken_as_resolved": "0.65 eV"}}, "failed": {"barrier for electrons": "an error in a change of 1.63 eV, against a bar of 0.50 and 1.60 for predicting no change"}}, "known_limit": "Against 12 measured cases on GaN and SiC, ten of this method's conduction edges were within about 0.8 eV, as often high as low. MgO's was about 3 eV too low, and that of an oxide of Al and Ti 1.5 eV too high. So a change in the barrier for electrons between insulators was no better than predicting none.", "caveats": ["By our own rule, a cell is partly crystallised if its cations' strongest Bragg peak is over half a perfect crystal's. Glassy ones have 0.15 to 0.4 of it, and some lie between.", "The hybrid's gaps of these glasses can miss those of real films by about 2 eV either way. Silica's is 9.9 eV against a measured 8.9 (Afanas'ev and Stesmans, 2000), and MgO's barriers on GaN are 2.3 eV for holes and 0.1 for electrons, against a measured 1.2 and 2.8 (Supardan and colleagues, 2019)."], "quench_ps": 13.8, "partly_crystallised": false, "strongest_bragg_peak_of_the_cations": 0.133, "barriers_ev": {"electrons": 0.161, "holes": 1.266}, "r2scan_gap_at_one_k_point_ev": 2.363, "largest_force_left_ev_angstrom": 0.131, "structure_from_learned_potential": {"lattice_angstrom": [[9.567, 5.524, 0.0], [-9.567, 5.524, 0.0], [0.0, 0.0, 50.029]], "sites_fractional": [["Ga", 0.9968, 0.4997, 0.5628], ["Ga", 0.1671, 0.8346, 0.5638], ["Ga", 0.9982, 0.0012, 0.5608], ["Ga", 0.1655, 0.3318, 0.5586], ["Ga", 0.334, 0.6666, 0.561], ["Ga", 0.3328, 0.1649, 0.5578], ["Ga", 0.4953, 0.4949, 0.5588], ["Ga", 0.6663, 0.8298, 0.562], ["Ga", 0.5019, 0.9992, 0.5615], ["Ga", 0.6656, 0.3334, 0.5584], ["Ga", 0.8338, 0.668, 0.5618], ["Ga", 0.8274, 0.1633, 0.5613], ["N", 0.1652, 0.6673, 0.5497], ["N", 0.3331, 0.9966, 0.5487], ["N", 0.165, 0.1645, 0.5468], ["N", 0.3304, 0.4998, 0.5469], ["N", 0.5012, 0.8328, 0.5485], ["N", 0.4985, 0.3321, 0.5461], ["N", 0.6644, 0.6632, 0.5485], ["N", 0.8294, 0.9974, 0.548], ["N", 0.6648, 0.1654, 0.5473], ["N", 0.8343, 0.5022, 0.5481], ["N", 0.0021, 0.8346, 0.5491], ["N", 0.997, 0.3324, 0.5491], ["Ga", 0.1662, 0.6669, 0.51], ["Ga", 0.3331, 0.9983, 0.5093], ["Ga", 0.1658, 0.1659, 0.5082], ["Ga", 0.333, 0.5005, 0.5084], ["Ga", 0.5007, 0.8334, 0.5094], ["Ga", 0.5001, 0.3335, 0.5079], ["Ga", 0.667, 0.6668, 0.5092], ["Ga", 0.8325, 0.9995, 0.5092], ["Ga", 0.6664, 0.1659, 0.5088], ["Ga", 0.8343, 0.501, 0.5092], ["Ga", 0.0009, 0.8336, 0.5097], ["Ga", 0.9989, 0.3334, 0.5094], ["N", 0.0, 0.5, 0.4961], ["N", 0.1667, 0.8333, 0.4961], ["N", 0.0, 0.0, 0.4961], ["N", 0.1667, 0.3333, 0.4961], ["N", 0.3333, 0.6667, 0.4961], ["N", 0.3333, 0.1667, 0.4961], ["N", 0.5, 0.5, 0.4961], ["N", 0.6667, 0.8333, 0.4961], ["N", 0.5, 0.0, 0.4961], ["N", 0.6667, 0.3333, 0.4961], ["N", 0.8333, 0.6667, 0.4961], ["N", 0.8333, 0.1667, 0.4961], ["Ga", 0.0, 0.5, 0.457], ["Ga", 0.1667, 0.8333, 0.457], ["Ga", 0.0, 0.0, 0.457], ["Ga", 0.1667, 0.3333, 0.457], ["Ga", 0.3333, 0.6667, 0.457], ["Ga", 0.3333, 0.1667, 0.457], ["Ga", 0.5, 0.5, 0.457], ["Ga", 0.6667, 0.8333, 0.457], ["Ga", 0.5, 0.0, 0.457], ["Ga", 0.6667, 0.3333, 0.457], ["Ga", 0.8333, 0.6667, 0.457], ["Ga", 0.8333, 0.1667, 0.457], ["N", 0.1667, 0.6667, 0.4442], ["N", 0.3333, 1.0, 0.4442], ["N", 0.1667, 0.1667, 0.4442], ["N", 0.3333, 0.5, 0.4442], ["N", 0.5, 0.8333, 0.4442], ["N", 0.5, 0.3333, 0.4442], ["N", 0.6667, 0.6667, 0.4442], ["N", 0.8333, 1.0, 0.4442], ["N", 0.6667, 0.1667, 0.4442], ["N", 0.8333, 0.5, 0.4442], ["N", 0.0, 0.8333, 0.4442], ["N", 1.0, 0.3333, 0.4442], ["Ga", 0.1667, 0.6667, 0.4051], ["Ga", 0.3333, 1.0, 0.4051], ["Ga", 0.1667, 0.1667, 0.4051], ["Ga", 0.3333, 0.5, 0.4051], ["Ga", 0.5, 0.8333, 0.4051], ["Ga", 0.5, 0.3333, 0.4051], ["Ga", 0.6667, 0.6667, 0.4051], ["Ga", 0.8333, 1.0, 0.4051], ["Ga", 0.6667, 0.1667, 0.4051], ["Ga", 0.8333, 0.5, 0.4051], ["Ga", 0.0, 0.8333, 0.4051], ["Ga", 1.0, 0.3333, 0.4051], ["N", 0.0, 0.5, 0.3923], ["N", 0.1667, 0.8333, 0.3923], ["N", 0.0, 0.0, 0.3923], ["N", 0.1667, 0.3333, 0.3923], ["N", 0.3333, 0.6667, 0.3923], ["N", 0.3333, 0.1667, 0.3923], ["N", 0.5, 0.5, 0.3923], ["N", 0.6667, 0.8333, 0.3923], ["N", 0.5, 0.0, 0.3923], ["N", 0.6667, 0.3333, 0.3923], ["N", 0.8333, 0.6667, 0.3923], ["N", 0.8333, 0.1667, 0.3923], ["Ga", 0.0, 0.5, 0.3532], ["Ga", 0.1667, 0.8333, 0.3532], ["Ga", 0.0, 0.0, 0.3532], ["Ga", 0.1667, 0.3333, 0.3532], ["Ga", 0.3333, 0.6667, 0.3532], ["Ga", 0.3333, 0.1667, 0.3532], ["Ga", 0.5, 0.5, 0.3532], ["Ga", 0.6667, 0.8333, 0.3532], ["Ga", 0.5, 0.0, 0.3532], ["Ga", 0.6667, 0.3333, 0.3532], ["Ga", 0.8333, 0.6667, 0.3532], ["Ga", 0.8333, 0.1667, 0.3532], ["N", 0.1667, 0.6667, 0.3404], ["N", 0.3333, 1.0, 0.3404], ["N", 0.1667, 0.1667, 0.3404], ["N", 0.3333, 0.5, 0.3404], ["N", 0.5, 0.8333, 0.3404], ["N", 0.5, 0.3333, 0.3404], ["N", 0.6667, 0.6667, 0.3404], ["N", 0.8333, 1.0, 0.3404], ["N", 0.6667, 0.1667, 0.3404], ["N", 0.8333, 0.5, 0.3404], ["N", 0.0, 0.8333, 0.3404], ["N", 1.0, 0.3333, 0.3404], ["H", 0.3333, 1.0, 0.32], ["H", 0.1667, 0.1667, 0.32], ["H", 0.3333, 0.5, 0.32], ["H", 0.5, 0.8333, 0.32], ["H", 0.6667, 0.6667, 0.32], ["H", 0.6667, 0.1667, 0.32], ["H", 0.8333, 0.5, 0.32], ["H", 0.0, 0.8333, 0.32], ["H", 1.0, 0.3333, 0.32], ["Ga", 0.9945, 0.4994, 0.9983], ["Ga", 0.1688, 0.8365, 0.0063], ["Ga", 0.998, 0.0042, 0.9996], ["Ga", 0.1657, 0.3355, 0.9986], ["Ga", 0.334, 0.6677, 0.0015], ["Ga", 0.3281, 0.1603, 0.9978], ["Ga", 0.5007, 0.5017, 0.998], ["Ga", 0.6649, 0.8325, 0.9993], ["Ga", 0.5002, 0.9996, 0.0022], ["Ga", 0.6656, 0.3349, 0.0006], ["Ga", 0.8324, 0.6644, 0.0002], ["Ga", 0.8347, 0.1656, 0.9981], ["N", 0.1637, 0.6652, 0.0126], ["N", 0.3359, 0.0002, 0.0146], ["N", 0.1662, 0.1697, 0.0121], ["N", 0.332, 0.5001, 0.0122], ["N", 0.4989, 0.8323, 0.0141], ["N", 0.4935, 0.331, 0.0116], ["N", 0.6677, 0.6677, 0.0123], ["N", 0.8305, 0.9993, 0.0125], ["N", 0.6683, 0.1658, 0.0127], ["N", 0.834, 0.5006, 0.0137], ["N", 0.0008, 0.8369, 0.0126], ["N", 0.998, 0.3351, 0.0117], ["Ga", 0.1659, 0.6646, 0.0524], ["Ga", 0.3352, 0.0019, 0.0532], ["Ga", 0.1672, 0.1676, 0.0511], ["Ga", 0.3333, 0.4991, 0.0514], ["Ga", 0.5005, 0.8332, 0.0524], ["Ga", 0.4988, 0.3332, 0.0509], ["Ga", 0.6663, 0.6666, 0.0513], ["Ga", 0.8325, 0.0001, 0.0514], ["Ga", 0.6681, 0.1672, 0.0517], ["Ga", 0.8338, 0.4999, 0.052], ["Ga", 0.9984, 0.8339, 0.0523], ["Ga", 0.9995, 0.3333, 0.051], ["N", 0.0, 0.5, 0.0647], ["N", 0.1667, 0.8333, 0.0647], ["N", 0.0, 0.0, 0.0647], ["N", 0.1667, 0.3333, 0.0647], ["N", 0.3333, 0.6667, 0.0647], ["N", 0.3333, 0.1667, 0.0647], ["N", 0.5, 0.5, 0.0647], ["N", 0.6667, 0.8333, 0.0647], ["N", 0.5, 0.0, 0.0647], ["N", 0.6667, 0.3333, 0.0647], ["N", 0.8333, 0.6667, 0.0647], ["N", 0.8333, 0.1667, 0.0647], ["Ga", 0.0, 0.5, 0.1038], ["Ga", 0.1667, 0.8333, 0.1038], ["Ga", 0.0, 0.0, 0.1038], ["Ga", 0.1667, 0.3333, 0.1038], ["Ga", 0.3333, 0.6667, 0.1038], ["Ga", 0.3333, 0.1667, 0.1038], ["Ga", 0.5, 0.5, 0.1038], ["Ga", 0.6667, 0.8333, 0.1038], ["Ga", 0.5, 0.0, 0.1038], ["Ga", 0.6667, 0.3333, 0.1038], ["Ga", 0.8333, 0.6667, 0.1038], ["Ga", 0.8333, 0.1667, 0.1038], ["N", 0.1667, 0.6667, 0.1166], ["N", 0.3333, 1.0, 0.1166], ["N", 0.1667, 0.1667, 0.1166], ["N", 0.3333, 0.5, 0.1166], ["N", 0.5, 0.8333, 0.1166], ["N", 0.5, 0.3333, 0.1166], ["N", 0.6667, 0.6667, 0.1166], ["N", 0.8333, 1.0, 0.1166], ["N", 0.6667, 0.1667, 0.1166], ["N", 0.8333, 0.5, 0.1166], ["N", 0.0, 0.8333, 0.1166], ["N", 1.0, 0.3333, 0.1166], ["Ga", 0.1667, 0.6667, 0.1557], ["Ga", 0.3333, 1.0, 0.1557], ["Ga", 0.1667, 0.1667, 0.1557], ["Ga", 0.3333, 0.5, 0.1557], ["Ga", 0.5, 0.8333, 0.1557], ["Ga", 0.5, 0.3333, 0.1557], ["Ga", 0.6667, 0.6667, 0.1557], ["Ga", 0.8333, 1.0, 0.1557], ["Ga", 0.6667, 0.1667, 0.1557], ["Ga", 0.8333, 0.5, 0.1557], ["Ga", 0.0, 0.8333, 0.1557], ["Ga", 1.0, 0.3333, 0.1557], ["N", 0.0, 0.5, 0.1685], ["N", 0.1667, 0.8333, 0.1685], ["N", 0.0, 0.0, 0.1685], ["N", 0.1667, 0.3333, 0.1685], ["N", 0.3333, 0.6667, 0.1685], ["N", 0.3333, 0.1667, 0.1685], ["N", 0.5, 0.5, 0.1685], ["N", 0.6667, 0.8333, 0.1685], ["N", 0.5, 0.0, 0.1685], ["N", 0.6667, 0.3333, 0.1685], ["N", 0.8333, 0.6667, 0.1685], ["N", 0.8333, 0.1667, 0.1685], ["Ga", 0.0, 0.5, 0.2077], ["Ga", 0.1667, 0.8333, 0.2077], ["Ga", 0.0, 0.0, 0.2077], ["Ga", 0.1667, 0.3333, 0.2077], ["Ga", 0.3333, 0.6667, 0.2077], ["Ga", 0.3333, 0.1667, 0.2077], ["Ga", 0.5, 0.5, 0.2077], ["Ga", 0.6667, 0.8333, 0.2077], ["Ga", 0.5, 0.0, 0.2077], ["Ga", 0.6667, 0.3333, 0.2077], ["Ga", 0.8333, 0.6667, 0.2077], ["Ga", 0.8333, 0.1667, 0.2077], ["N", 0.1667, 0.6667, 0.2205], ["N", 0.3333, 1.0, 0.2205], ["N", 0.1667, 0.1667, 0.2205], ["N", 0.3333, 0.5, 0.2205], ["N", 0.5, 0.8333, 0.2205], ["N", 0.5, 0.3333, 0.2205], ["N", 0.6667, 0.6667, 0.2205], ["N", 0.8333, 1.0, 0.2205], ["N", 0.6667, 0.1667, 0.2205], ["N", 0.8333, 0.5, 0.2205], ["N", 0.0, 0.8333, 0.2205], ["N", 1.0, 0.3333, 0.2205], ["H", 0.3333, 1.0, 0.2408], ["H", 0.1667, 0.1667, 0.2408], ["H", 0.3333, 0.5, 0.2408], ["H", 0.5, 0.8333, 0.2408], ["H", 0.6667, 0.6667, 0.2408], ["H", 0.6667, 0.1667, 0.2408], ["H", 0.8333, 0.5, 0.2408], ["H", 0.0, 0.8333, 0.2408], ["H", 1.0, 0.3333, 0.2408], ["O", 0.9129, 0.5952, 0.6507], ["O", 0.6679, 0.0586, 0.7594], ["O", 0.9309, 0.2426, 0.7606], ["O", 0.3956, 0.8121, 0.6921], ["O", 0.1002, 0.5013, 0.6853], ["O", 0.8143, 0.8103, 0.7201], ["In", 0.323, 0.5115, 0.8791], ["O", 0.8851, 0.3641, 0.8695], ["O", 0.9553, 0.1738, 0.8577], ["O", 0.4776, 0.8415, 0.9214], ["O", 0.7199, 0.2952, 0.7109], ["Si", 0.0047, 0.324, 0.8742], ["O", 0.6541, 0.3355, 0.5946], ["O", 0.2419, 0.7341, 0.7376], ["O", 0.8331, 0.1025, 0.8051], ["O", 0.2119, 0.342, 0.6858], ["O", 0.8393, 0.7849, 0.664], ["O", 0.5573, 0.4179, 0.924], ["O", 0.4999, 0.5379, 0.963], ["Si", 0.1093, 0.6077, 0.7543], ["O", 0.4802, 0.0571, 0.7241], ["In", 0.6616, 0.9809, 0.6213], ["O", 0.7528, 0.3964, 0.8163], ["O", 0.177, 0.3076, 0.596], ["O", 0.0878, 0.9397, 0.6412], ["O", 0.8377, 0.1611, 0.9603], ["O", 0.4867, 0.2877, 0.8287], ["O", 0.6133, 0.1443, 0.8392], ["O", 0.2978, 0.0838, 0.965], ["Si", 0.9416, 0.6159, 0.945], ["In", 0.8682, 0.8411, 0.6233], ["O", 0.5863, 0.7703, 0.7488], ["In", 0.236, 0.1251, 0.6649], ["O", 0.6817, 0.4504, 0.8786], ["Si", 0.8743, 0.6668, 0.6745], ["In", 0.1795, 0.7154, 0.6958], ["O", 0.0743, 0.7599, 0.9343], ["In", 0.6221, 0.2226, 0.7506], ["O", 0.8569, 0.6723, 0.8302], ["O", 0.149, 0.3436, 0.9618], ["In", 0.4828, 0.6325, 0.6223], ["In", 0.548, 0.4273, 0.6675], ["O", 0.4314, 0.7308, 0.8749], ["O", 0.5413, 0.8024, 0.6476], ["In", 0.8215, 0.6049, 0.73], ["O", 0.6454, 0.243, 0.9102], ["Si", 0.6839, 0.4121, 0.9093], ["O", 0.3176, 0.2994, 0.6388], ["In", 0.1249, 0.957, 0.9436], ["O", 0.841, 0.5122, 0.9215], ["Si", 0.49, 0.8346, 0.9535], ["O", 0.8468, 0.9691, 0.7624], ["In", 0.7506, 0.0551, 0.8429], ["O", 0.663, 0.8131, 0.5993], ["O", 0.0396, 0.6453, 0.7786], ["O", 0.839, 0.6744, 0.5985], ["In", 0.5021, 0.8846, 0.7337], ["O", 0.9871, 0.0062, 0.9631], ["O", 0.3935, 0.1785, 0.8767], ["O", 0.342, 0.6995, 0.9642], ["O", 0.0027, 0.8495, 0.8679], ["O", 0.8433, 0.0067, 0.6438], ["O", 0.1852, 0.8372, 0.6014], ["In", 0.8331, 0.5754, 0.7902], ["O", 0.6142, 0.5691, 0.6384], ["In", 0.9221, 0.3607, 0.7085], ["O", 0.7345, 0.5489, 0.6913], ["Si", 0.599, 0.2488, 0.8167], ["In", 0.1732, 0.0322, 0.8777], ["O", 0.1525, 0.2857, 0.7904], ["O", 0.9845, 0.5395, 0.7309], ["O", 0.3398, 0.6607, 0.5976], ["Si", 0.5154, 0.5355, 0.9311], ["Si", 0.1045, 0.2213, 0.7072], ["O", 0.341, 0.9148, 0.8878], ["In", 0.511, 0.1712, 0.6187], ["O", 0.2219, 0.1868, 0.8471], ["O", 0.6804, 0.3394, 0.9653], ["O", 0.0325, 0.3231, 0.6469], ["O", 0.3413, 0.0368, 0.6423], ["In", 0.7875, 0.4881, 0.62], ["O", 0.6281, 0.8367, 0.9636], ["In", 0.1671, 0.6156, 0.6213], ["Si", 0.2002, 0.893, 0.6322], ["Si", 0.8128, 0.088, 0.7725], ["O", 0.3575, 0.4936, 0.9196], ["O", 0.0154, 0.5319, 0.9607], ["O", 0.5738, 0.0339, 0.6589], ["Si", 0.3201, 0.3118, 0.6069], ["O", 0.4192, 0.2446, 0.6873], ["O", 0.1983, 0.7666, 0.6498], ["In", 0.013, 0.1705, 0.9371], ["O", 0.2821, 0.5442, 0.6466], ["In", 0.1875, 0.5149, 0.9385], ["O", 0.1575, 0.2747, 0.7371], ["O", 0.3417, 0.1857, 0.595], ["In", 0.8369, 0.5013, 0.8529], ["O", 0.5144, 0.0084, 0.5985], ["O", 0.7259, 0.4402, 0.7576], ["O", 0.5465, 0.1785, 0.7886], ["In", 0.6441, 0.8088, 0.8872], ["O", 0.1082, 0.0756, 0.9133], ["O", 0.9783, 0.948, 0.8199], ["Si", 0.7494, 0.8135, 0.7495], ["O", 0.9854, 0.5028, 0.5999], ["O", 0.0879, 0.0752, 0.6952], ["O", 0.1526, 0.4887, 0.7607], ["In", 0.851, 0.9499, 0.6877], ["In", 0.0587, 0.1591, 0.8215], ["O", 0.4362, 0.4406, 0.8611], ["O", 0.8544, 0.6581, 0.9648], ["O", 0.6617, 0.0049, 0.8803], ["In", 0.5559, 0.163, 0.6871], ["Si", 0.5349, 0.8844, 0.6737], ["O", 0.0345, 0.3146, 0.9068], ["Si", 0.9027, 0.8323, 0.8425], ["O", 0.4464, 0.4595, 0.5952], ["O", 0.9892, 0.0106, 0.597], ["O", 0.2174, 0.6408, 0.9061], ["Si", 0.1026, 0.3241, 0.7637], ["O", 0.9991, 0.7302, 0.6969], ["O", 0.5035, 0.9842, 0.9642], ["O", 0.7653, 0.8476, 0.8528], ["O", 0.629, 0.678, 0.916], ["O", 0.6535, 0.9224, 0.6964], ["In", 0.9871, 0.1751, 0.6188], ["In", 0.5325, 0.0993, 0.879], ["Si", 0.1619, 0.4256, 0.6653], ["O", 0.6319, 0.3105, 0.6487], ["O", 0.1456, 0.4332, 0.8589], ["O", 0.7839, 0.7012, 0.7647], ["Si", 0.3552, 0.7828, 0.8973], ["In", 0.6692, 0.1758, 0.947], ["O", 0.9445, 0.1882, 0.7028], ["Si", 0.3916, 0.2853, 0.8532], ["O", 0.8155, 0.1552, 0.5981]]}, "structure_after_r2scan": {"lattice_angstrom": [[9.567, 5.524, 0.0], [-9.567, 5.524, 0.0], [0.0, 0.0, 50.029]], "sites_fractional": [["Ga", 0.9978, 0.4999, 0.5628], ["Ga", 0.1687, 0.8339, 0.5637], ["Ga", 0.9998, 0.0015, 0.561], ["Ga", 0.1676, 0.3319, 0.5587], ["Ga", 0.3338, 0.6651, 0.5619], ["Ga", 0.334, 0.1642, 0.5577], ["Ga", 0.497, 0.495, 0.5588], ["Ga", 0.6676, 0.8297, 0.5622], ["Ga", 0.5035, 0.9986, 0.5617], ["Ga", 0.6667, 0.3333, 0.5585], ["Ga", 0.8356, 0.6686, 0.5618], ["Ga", 0.8295, 0.1639, 0.5616], ["N", 0.1665, 0.6668, 0.5497], ["N", 0.3349, 0.9964, 0.5488], ["N", 0.1664, 0.1647, 0.5468], ["N", 0.3321, 0.4998, 0.5471], ["N", 0.5012, 0.8312, 0.5489], ["N", 0.4995, 0.3319, 0.5461], ["N", 0.6658, 0.6634, 0.5486], ["N", 0.8307, 0.9976, 0.5482], ["N", 0.6666, 0.1654, 0.5475], ["N", 0.8352, 0.5022, 0.5481], ["N", 0.0039, 0.8353, 0.5492], ["N", 0.999, 0.3325, 0.5493], ["Ga", 0.1666, 0.6669, 0.5101], ["Ga", 0.3334, 0.9982, 0.5093], ["Ga", 0.1659, 0.1659, 0.5083], ["Ga", 0.3331, 0.5006, 0.5085], ["Ga", 0.5004, 0.833, 0.5096], ["Ga", 0.5003, 0.3336, 0.5078], ["Ga", 0.6672, 0.6669, 0.5092], ["Ga", 0.8327, 0.9996, 0.5093], ["Ga", 0.6666, 0.1659, 0.5088], ["Ga", 0.8344, 0.5011, 0.5092], ["Ga", 0.0012, 0.8338, 0.5098], ["Ga", 0.9992, 0.3334, 0.5095], ["N", 0.0, 0.5, 0.4961], ["N", 0.1667, 0.8333, 0.4961], ["N", 0.0, 0.0, 0.4961], ["N", 0.1667, 0.3333, 0.4961], ["N", 0.3333, 0.6667, 0.4961], ["N", 0.3333, 0.1667, 0.4961], ["N", 0.5, 0.5, 0.4961], ["N", 0.6667, 0.8333, 0.4961], ["N", 0.5, 0.0, 0.4961], ["N", 0.6667, 0.3333, 0.4961], ["N", 0.8333, 0.6667, 0.4961], ["N", 0.8333, 0.1667, 0.4961], ["Ga", 0.0, 0.5, 0.457], ["Ga", 0.1667, 0.8333, 0.457], ["Ga", 0.0, 0.0, 0.457], ["Ga", 0.1667, 0.3333, 0.457], ["Ga", 0.3333, 0.6667, 0.457], ["Ga", 0.3333, 0.1667, 0.457], ["Ga", 0.5, 0.5, 0.457], ["Ga", 0.6667, 0.8333, 0.457], ["Ga", 0.5, 0.0, 0.457], ["Ga", 0.6667, 0.3333, 0.457], ["Ga", 0.8333, 0.6667, 0.457], ["Ga", 0.8333, 0.1667, 0.457], ["N", 0.1667, 0.6667, 0.4442], ["N", 0.3333, 1.0, 0.4442], ["N", 0.1667, 0.1667, 0.4442], ["N", 0.3333, 0.5, 0.4442], ["N", 0.5, 0.8333, 0.4442], ["N", 0.5, 0.3333, 0.4442], ["N", 0.6667, 0.6667, 0.4442], ["N", 0.8333, 1.0, 0.4442], ["N", 0.6667, 0.1667, 0.4442], ["N", 0.8333, 0.5, 0.4442], ["N", 0.0, 0.8333, 0.4442], ["N", 1.0, 0.3333, 0.4442], ["Ga", 0.1667, 0.6667, 0.4051], ["Ga", 0.3333, 1.0, 0.4051], ["Ga", 0.1667, 0.1667, 0.4051], ["Ga", 0.3333, 0.5, 0.4051], ["Ga", 0.5, 0.8333, 0.4051], ["Ga", 0.5, 0.3333, 0.4051], ["Ga", 0.6667, 0.6667, 0.4051], ["Ga", 0.8333, 1.0, 0.4051], ["Ga", 0.6667, 0.1667, 0.4051], ["Ga", 0.8333, 0.5, 0.4051], ["Ga", 0.0, 0.8333, 0.4051], ["Ga", 1.0, 0.3333, 0.4051], ["N", 0.0, 0.5, 0.3923], ["N", 0.1667, 0.8333, 0.3923], ["N", 0.0, 0.0, 0.3923], ["N", 0.1667, 0.3333, 0.3923], ["N", 0.3333, 0.6667, 0.3923], ["N", 0.3333, 0.1667, 0.3923], ["N", 0.5, 0.5, 0.3923], ["N", 0.6667, 0.8333, 0.3923], ["N", 0.5, 0.0, 0.3923], ["N", 0.6667, 0.3333, 0.3923], ["N", 0.8333, 0.6667, 0.3923], ["N", 0.8333, 0.1667, 0.3923], ["Ga", 0.0, 0.5, 0.3532], ["Ga", 0.1667, 0.8333, 0.3532], ["Ga", 0.0, 0.0, 0.3532], ["Ga", 0.1667, 0.3333, 0.3532], ["Ga", 0.3333, 0.6667, 0.3532], ["Ga", 0.3333, 0.1667, 0.3532], ["Ga", 0.5, 0.5, 0.3532], ["Ga", 0.6667, 0.8333, 0.3532], ["Ga", 0.5, 0.0, 0.3532], ["Ga", 0.6667, 0.3333, 0.3532], ["Ga", 0.8333, 0.6667, 0.3532], ["Ga", 0.8333, 0.1667, 0.3532], ["N", 0.1667, 0.6667, 0.3404], ["N", 0.3333, 1.0, 0.3404], ["N", 0.1667, 0.1667, 0.3404], ["N", 0.3333, 0.5, 0.3404], ["N", 0.5, 0.8333, 0.3404], ["N", 0.5, 0.3333, 0.3404], ["N", 0.6667, 0.6667, 0.3404], ["N", 0.8333, 1.0, 0.3404], ["N", 0.6667, 0.1667, 0.3404], ["N", 0.8333, 0.5, 0.3404], ["N", 0.0, 0.8333, 0.3404], ["N", 1.0, 0.3333, 0.3404], ["H", 0.3333, 1.0, 0.32], ["H", 0.1667, 0.1667, 0.32], ["H", 0.3333, 0.5, 0.32], ["H", 0.5, 0.8333, 0.32], ["H", 0.6667, 0.6667, 0.32], ["H", 0.6667, 0.1667, 0.32], ["H", 0.8333, 0.5, 0.32], ["H", 0.0, 0.8333, 0.32], ["H", 1.0, 0.3333, 0.32], ["Ga", 0.9979, 0.5037, 0.9986], ["Ga", 0.1741, 0.8518, 0.0011], ["Ga", 0.9963, 0.0006, 0.9994], ["Ga", 0.1666, 0.3365, 0.9988], ["Ga", 0.3323, 0.6699, 0.0016], ["Ga", 0.3218, 0.1494, 1.0], ["Ga", 0.4995, 0.5015, 0.9977], ["Ga", 0.6651, 0.8332, 0.999], ["Ga", 0.5035, 0.0005, 0.0027], ["Ga", 0.6626, 0.3329, 0.0006], ["Ga", 0.8353, 0.6666, 0.0002], ["Ga", 0.837, 0.1679, 0.9984], ["N", 0.1645, 0.6741, 0.0114], ["N", 0.3437, 0.003, 0.016], ["N", 0.1647, 0.1686, 0.0118], ["N", 0.3325, 0.5021, 0.012], ["N", 0.5, 0.8322, 0.014], ["N", 0.4895, 0.3288, 0.0112], ["N", 0.6678, 0.6673, 0.0117], ["N", 0.8304, 0.0003, 0.0124], ["N", 0.6712, 0.1675, 0.0127], ["N", 0.8326, 0.4995, 0.013], ["N", 0.9994, 0.8365, 0.0132], ["N", 0.0005, 0.3381, 0.0117], ["Ga", 0.1658, 0.6677, 0.0514], ["Ga", 0.3348, 0.0006, 0.0536], ["Ga", 0.1663, 0.1672, 0.0514], ["Ga", 0.3334, 0.4996, 0.0513], ["Ga", 0.5004, 0.8332, 0.0525], ["Ga", 0.4978, 0.3327, 0.0509], ["Ga", 0.6668, 0.6669, 0.0511], ["Ga", 0.8325, 0.0001, 0.0514], ["Ga", 0.6681, 0.167, 0.0518], ["Ga", 0.8337, 0.5, 0.0518], ["Ga", 0.9996, 0.8339, 0.0519], ["Ga", 0.9997, 0.3339, 0.0511], ["N", 0.0, 0.5, 0.0647], ["N", 0.1667, 0.8333, 0.0647], ["N", 0.0, 0.0, 0.0647], ["N", 0.1667, 0.3333, 0.0647], ["N", 0.3333, 0.6667, 0.0647], ["N", 0.3333, 0.1667, 0.0647], ["N", 0.5, 0.5, 0.0647], ["N", 0.6667, 0.8333, 0.0647], ["N", 0.5, 0.0, 0.0647], ["N", 0.6667, 0.3333, 0.0647], ["N", 0.8333, 0.6667, 0.0647], ["N", 0.8333, 0.1667, 0.0647], ["Ga", 0.0, 0.5, 0.1038], ["Ga", 0.1667, 0.8333, 0.1038], ["Ga", 0.0, 0.0, 0.1038], ["Ga", 0.1667, 0.3333, 0.1038], ["Ga", 0.3333, 0.6667, 0.1038], ["Ga", 0.3333, 0.1667, 0.1038], ["Ga", 0.5, 0.5, 0.1038], ["Ga", 0.6667, 0.8333, 0.1038], ["Ga", 0.5, 0.0, 0.1038], ["Ga", 0.6667, 0.3333, 0.1038], ["Ga", 0.8333, 0.6667, 0.1038], ["Ga", 0.8333, 0.1667, 0.1038], ["N", 0.1667, 0.6667, 0.1166], ["N", 0.3333, 1.0, 0.1166], ["N", 0.1667, 0.1667, 0.1166], ["N", 0.3333, 0.5, 0.1166], ["N", 0.5, 0.8333, 0.1166], ["N", 0.5, 0.3333, 0.1166], ["N", 0.6667, 0.6667, 0.1166], ["N", 0.8333, 1.0, 0.1166], ["N", 0.6667, 0.1667, 0.1166], ["N", 0.8333, 0.5, 0.1166], ["N", 0.0, 0.8333, 0.1166], ["N", 1.0, 0.3333, 0.1166], ["Ga", 0.1667, 0.6667, 0.1557], ["Ga", 0.3333, 1.0, 0.1557], ["Ga", 0.1667, 0.1667, 0.1557], ["Ga", 0.3333, 0.5, 0.1557], ["Ga", 0.5, 0.8333, 0.1557], ["Ga", 0.5, 0.3333, 0.1557], ["Ga", 0.6667, 0.6667, 0.1557], ["Ga", 0.8333, 1.0, 0.1557], ["Ga", 0.6667, 0.1667, 0.1557], ["Ga", 0.8333, 0.5, 0.1557], ["Ga", 0.0, 0.8333, 0.1557], ["Ga", 1.0, 0.3333, 0.1557], ["N", 0.0, 0.5, 0.1685], ["N", 0.1667, 0.8333, 0.1685], ["N", 0.0, 0.0, 0.1685], ["N", 0.1667, 0.3333, 0.1685], ["N", 0.3333, 0.6667, 0.1685], ["N", 0.3333, 0.1667, 0.1685], ["N", 0.5, 0.5, 0.1685], ["N", 0.6667, 0.8333, 0.1685], ["N", 0.5, 0.0, 0.1685], ["N", 0.6667, 0.3333, 0.1685], ["N", 0.8333, 0.6667, 0.1685], ["N", 0.8333, 0.1667, 0.1685], ["Ga", 0.0, 0.5, 0.2077], ["Ga", 0.1667, 0.8333, 0.2077], ["Ga", 0.0, 0.0, 0.2077], ["Ga", 0.1667, 0.3333, 0.2077], ["Ga", 0.3333, 0.6667, 0.2077], ["Ga", 0.3333, 0.1667, 0.2077], ["Ga", 0.5, 0.5, 0.2077], ["Ga", 0.6667, 0.8333, 0.2077], ["Ga", 0.5, 0.0, 0.2077], ["Ga", 0.6667, 0.3333, 0.2077], ["Ga", 0.8333, 0.6667, 0.2077], ["Ga", 0.8333, 0.1667, 0.2077], ["N", 0.1667, 0.6667, 0.2205], ["N", 0.3333, 1.0, 0.2205], ["N", 0.1667, 0.1667, 0.2205], ["N", 0.3333, 0.5, 0.2205], ["N", 0.5, 0.8333, 0.2205], ["N", 0.5, 0.3333, 0.2205], ["N", 0.6667, 0.6667, 0.2205], ["N", 0.8333, 1.0, 0.2205], ["N", 0.6667, 0.1667, 0.2205], ["N", 0.8333, 0.5, 0.2205], ["N", 0.0, 0.8333, 0.2205], ["N", 1.0, 0.3333, 0.2205], ["H", 0.3333, 1.0, 0.2408], ["H", 0.1667, 0.1667, 0.2408], ["H", 0.3333, 0.5, 0.2408], ["H", 0.5, 0.8333, 0.2408], ["H", 0.6667, 0.6667, 0.2408], ["H", 0.6667, 0.1667, 0.2408], ["H", 0.8333, 0.5, 0.2408], ["H", 0.0, 0.8333, 0.2408], ["H", 1.0, 0.3333, 0.2408], ["O", 0.9145, 0.591, 0.6507], ["O", 0.681, 0.0685, 0.7587], ["O", 0.9449, 0.2508, 0.7589], ["O", 0.402, 0.8138, 0.6922], ["O", 0.112, 0.4951, 0.6887], ["O", 0.8238, 0.8133, 0.7204], ["In", 0.3159, 0.5068, 0.8789], ["O", 0.8818, 0.3573, 0.8696], ["O", 0.9532, 0.1679, 0.8573], ["O", 0.4729, 0.841, 0.921], ["O", 0.7342, 0.2986, 0.7117], ["Si", 0.0024, 0.3177, 0.8735], ["O", 0.6555, 0.3346, 0.5947], ["O", 0.2515, 0.7381, 0.7385], ["O", 0.8438, 0.1113, 0.8042], ["O", 0.2152, 0.3305, 0.6844], ["O", 0.846, 0.7852, 0.6642], ["O", 0.544, 0.4081, 0.9226], ["O", 0.5037, 0.5358, 0.9624], ["Si", 0.1219, 0.6113, 0.7555], ["O", 0.49, 0.0606, 0.7237], ["In", 0.6696, 0.9835, 0.6217], ["O", 0.754, 0.395, 0.8161], ["O", 0.1829, 0.3089, 0.5963], ["O", 0.0942, 0.935, 0.6413], ["O", 0.8417, 0.1692, 0.9604], ["O", 0.4876, 0.2853, 0.8291], ["O", 0.6138, 0.1405, 0.8381], ["O", 0.2191, 0.9892, 0.9733], ["Si", 0.9359, 0.6033, 0.9436], ["In", 0.8793, 0.8456, 0.6235], ["O", 0.6, 0.779, 0.75], ["In", 0.2446, 0.1204, 0.6647], ["O", 0.6766, 0.4408, 0.8781], ["Si", 0.8768, 0.6635, 0.6745], ["In", 0.1852, 0.7107, 0.6964], ["O", 0.0566, 0.7384, 0.928], ["In", 0.6258, 0.2265, 0.7503], ["O", 0.8612, 0.6705, 0.8305], ["O", 0.1525, 0.3427, 0.9617], ["In", 0.4897, 0.634, 0.6227], ["In", 0.5508, 0.4255, 0.6675], ["O", 0.4289, 0.7267, 0.8745], ["O", 0.5556, 0.8047, 0.6483], ["In", 0.8315, 0.6076, 0.7299], ["O", 0.6333, 0.2307, 0.91], ["Si", 0.6702, 0.3983, 0.9087], ["O", 0.3243, 0.2965, 0.6387], ["In", 0.0705, 0.9144, 0.9425], ["O", 0.8226, 0.4908, 0.923], ["Si", 0.4879, 0.8354, 0.9532], ["O", 0.8613, 0.9783, 0.7618], ["In", 0.7514, 0.0519, 0.8416], ["O", 0.6664, 0.8144, 0.5995], ["O", 0.0501, 0.6424, 0.7805], ["O", 0.8428, 0.6774, 0.5984], ["In", 0.5141, 0.8896, 0.7335], ["O", 0.97, 0.0018, 0.9629], ["O", 0.3951, 0.1753, 0.8768], ["O", 0.3413, 0.6989, 0.9639], ["O", 0.9998, 0.8499, 0.8682], ["O", 0.8569, 0.0152, 0.6447], ["O", 0.189, 0.8364, 0.6009], ["In", 0.8418, 0.578, 0.7904], ["O", 0.6201, 0.566, 0.6382], ["In", 0.9348, 0.3528, 0.7141], ["O", 0.7363, 0.5494, 0.6916], ["Si", 0.5997, 0.2479, 0.8163], ["In", 0.1768, 0.0256, 0.8788], ["O", 0.1585, 0.2816, 0.79], ["O", 0.9957, 0.5417, 0.7325], ["O", 0.3354, 0.6497, 0.5985], ["Si", 0.5127, 0.5325, 0.9304], ["Si", 0.1136, 0.2149, 0.707], ["O", 0.3357, 0.9088, 0.8864], ["In", 0.5135, 0.1692, 0.6187], ["O", 0.2216, 0.1803, 0.8476], ["O", 0.6524, 0.3229, 0.9652], ["O", 0.053, 0.3508, 0.6445], ["O", 0.3464, 0.0289, 0.6423], ["In", 0.7878, 0.4902, 0.6198], ["O", 0.6265, 0.8382, 0.9632], ["In", 0.1614, 0.5939, 0.6231], ["Si", 0.2045, 0.8853, 0.632], ["Si", 0.825, 0.0959, 0.7716], ["O", 0.3555, 0.4935, 0.9194], ["O", 0.0126, 0.5263, 0.9602], ["O", 0.5846, 0.0352, 0.6593], ["Si", 0.3259, 0.3118, 0.6069], ["O", 0.4262, 0.2425, 0.6876], ["O", 0.1993, 0.7571, 0.6496], ["In", 0.015, 0.1715, 0.9371], ["O", 0.3019, 0.5531, 0.6499], ["In", 0.19, 0.5159, 0.9388], ["O", 0.1699, 0.2788, 0.7364], ["O", 0.345, 0.1845, 0.5949], ["In", 0.8354, 0.4959, 0.853], ["O", 0.521, 0.0082, 0.5987], ["O", 0.7334, 0.4449, 0.7576], ["O", 0.5472, 0.181, 0.7879], ["In", 0.6406, 0.8021, 0.8856], ["O", 0.1066, 0.0667, 0.9144], ["O", 0.9804, 0.9457, 0.8195], ["Si", 0.7626, 0.8195, 0.75], ["O", 0.9839, 0.5014, 0.5998], ["O", 0.0993, 0.0692, 0.6959], ["O", 0.1689, 0.493, 0.761], ["In", 0.8578, 0.9497, 0.6879], ["In", 0.0627, 0.1573, 0.8216], ["O", 0.4314, 0.4358, 0.8615], ["O", 0.873, 0.6708, 0.9645], ["O", 0.6604, 0.9993, 0.879], ["In", 0.5719, 0.1701, 0.6868], ["Si", 0.5424, 0.885, 0.6741], ["O", 0.0369, 0.3097, 0.9059], ["Si", 0.9034, 0.8307, 0.8422], ["O", 0.4519, 0.4599, 0.5954], ["O", 0.994, 0.0149, 0.5973], ["O", 0.2161, 0.6347, 0.9053], ["Si", 0.1178, 0.3283, 0.7633], ["O", 0.0014, 0.7224, 0.6971], ["O", 0.5005, 0.9839, 0.9643], ["O", 0.7629, 0.8434, 0.8513], ["O", 0.6283, 0.6749, 0.9153], ["O", 0.6603, 0.9232, 0.697], ["In", 0.995, 0.1825, 0.6194], ["In", 0.5304, 0.0917, 0.8777], ["Si", 0.1752, 0.4304, 0.6666], ["O", 0.6352, 0.308, 0.6489], ["O", 0.1412, 0.4266, 0.8576], ["O", 0.7993, 0.7096, 0.7654], ["Si", 0.3521, 0.779, 0.8967], ["In", 0.6704, 0.1744, 0.9469], ["O", 0.9533, 0.182, 0.7029], ["Si", 0.3912, 0.2815, 0.8534], ["O", 0.822, 0.1575, 0.5986]]}, "definitions": "The barrier for holes is the channel's valence edge less the insulator's, and that for electrons is the insulator's conduction edge less the channel's. By our own rule, the glass's valence edge passes over one filled level for every 20 anions, which in oxides usually puts it 0.2 to 0.7 eV under the highest, and with nitrogen can put it further. Its conduction edge passes over up to as many empty levels that are spread over fewer than ten atoms.", "run_times": ["r²SCAN and HSE06 on the channel's crystal (4 atoms): 11 s on 16 vCPUs (Intel Xeon).", "melt, quench and vibrations of the glass with PET-MAD, 6 runs (116 atoms): 1,939 to 2,180 s each on 4 vCPUs (AMD EPYC).", "r²SCAN relaxation of the glass in the DFT code, 6 runs (116 atoms): 152 to 757 s each on 16 vCPUs (AMD EPYC, Intel Xeon).", "levels of the glass in the DFT code, once with HSE06 and twice with dielectric-dependent PBE0, 6 runs (116 atoms): 244 to 493 s each on 16 vCPUs (AMD EPYC, Intel Xeon).", "melt and quench of the insulator on the channel with PET-MAD, 10 runs (304 atoms): 893 to 2,188 s each on 16 vCPUs (AMD EPYC, Intel Xeon).", "r²SCAN relaxation of the stack in the DFT code, 10 runs (394 atoms): 337 to 1,380 s each on 16 vCPUs (AMD EPYC, Intel Xeon)."]}